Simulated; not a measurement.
{"formula": "Mg3Ti2VN6", "space_group": "P-1", "property": "altermagnetism and spin splitting", "method": {"name": "r²SCAN", "program": "dft", "known_error": "Its classing of a given order agreed with a second analysis for all 137 antiferromagnets in our tests, so it is as sure as the calculated order and structure."}, "notes": ["The remaining notes are on the crystal's structure and ground state.", "r²SCAN can choose the wrong magnetic order, or give one to a crystal that really has none."], "caution": "The crystal's structure or ground state is in some doubt; see the notes after the results.", "structure": {"cell": {"a": 5.99, "b": 6.065, "c": 6.766, "alpha": 104.03, "beta": 102.89, "gamma": 90.09}, "sites": [["Mg", "2i", 0.0769, 0.33, 0.3273], ["Mg", "2i", 0.2516, 0.0048, 0.0035], ["Mg", "2i", 0.4132, 0.6646, 0.6613], ["Ti", "2i", 0.0761, 0.8199, 0.3136], ["Ti", "2i", 0.4001, 0.1566, 0.6552], ["V", "2i", 0.274, 0.5135, 0.01], ["N", "2i", 0.0075, 0.7408, 0.0109], ["N", "2i", 0.1681, 0.4047, 0.6745], ["N", "2i", 0.1703, 0.9326, 0.6646], ["N", "2i", 0.3272, 0.5868, 0.3156], ["N", "2i", 0.3375, 0.0759, 0.3445], ["N", "2i", 0.4961, 0.734, 0.002]], "relaxed_in": "r²SCAN", "starting_structure": "a calculated one, made by putting other elements into a structure from the Materials Project or the Crystallography Open Database and relaxing it with the learned potential PET-OMat"}, "values": {"is_altermagnet": false, "largest_spin_moment_within_a_sphere_μB": 0.7}, "ground_state": {"method": "r²SCAN", "program": "dft", "energy_above_hull_meV_per_atom": 20, "magnetic_order": "antiferromagnetic"}, "notes_on_the_results": {"notes": ["In the calculated order, spins are parallel out to 2.74 Å, and opposed in all of the V–V pairs at 3.26 Å. The real crystal's pattern can be another.", "It isn't an altermagnet, since a translation takes one spin's atoms to the other's, which makes the two spins' bands the same at every k-point. None of the orders that were searched is one.", "The remaining notes are on the crystal's structure and ground state.", "The crystal's relaxation began in space group C2/m with 12 atoms in the primitive cell, and didn't keep that symmetry.", "Calculated moments can open a gap as narrow as this crystal's in one that is really a metal, as r²SCAN's do in TaSe₂, though a real gap may also be wider."]}}